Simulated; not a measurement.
{"formula": "Mg4Rh2SnGe", "space_group": "P-6m2", "property": "Mössbauer parameters", "of": {"nucleus": "119Sn"}, "method": {"name": "r²SCAN", "program": "dft", "known_error": "In our tests its isomer shifts missed 27 measured ones by 0.12 mm/s on average, and its splittings were typically a quarter off, and too large for tin(II)."}, "notes": ["The parameters are for atoms at rest. Velocities are for the γ ray of 23.87 keV. The splitting has the sign of eQVzz, for the excited level's tabulated quadrupole moment Q of −132 mb (Stone, IAEA, INDC(NDS)-0833, 2021).", "The isomer shift is against CaSnO₃ or SnO₂, from the density at the nucleus by a straight line that is fitted to the measured shifts of 27 sites. How well it ranks similar crystals hasn't been tested.", "Spin–orbit coupling is left out, which can move the gradients at and beside Sn. In our tests it moved some heavy elements' by next to nothing, and Bi's in Bi₂Se₃ by over half."], "values": {"sites": {"Sn": {"isomer_shift_mm_per_s": 1.7, "quadrupole_splitting_mm_per_s": -2.37, "Vzz_1e21_V_per_m2": 28.6, "asymmetry": 0, "Vzz_axis": "along c"}}}, "structure": {"cell": {"a": 4.41, "c": 8.693}, "sites": [["Mg", "2g", 0, 0, 0.3336], ["Mg", "2h", "1/3", "2/3", 0.1739], ["Rh", "1a", 0, 0, 0], ["Rh", "1d", "1/3", "2/3", 0.5], ["Sn", "1e", "2/3", "1/3", 0], ["Ge", "1f", "2/3", "1/3", 0.5]], "relaxed_in": "r²SCAN", "starting_structure": "a calculated one from the Open Quantum Materials Database"}, "ground_state": {"method": "r²SCAN", "program": "dft", "energy_above_hull_meV_per_atom": 28, "magnetic_order": "none"}, "notes_on_the_results": {"notes": ["By Löwdin's projections, Sn's valence shell holds 1.54 s and 3.53 p electrons, of which the p orbital along the axis of Vzz holds 1.08 electrons, and the two across it 1.22 each on average. These counts move charge from anions to cations, so they compare only between sites with like neighbours, and to about 0.03 electron. In our tests an imbalance of under 0.2 electron followed the gradient poorly. In a few test crystals an s electron was worth about +3.6 mm/s of shift, and a p electron −0.4."]}, "run_times": {"this_property": ["r²SCAN single point with electric field gradients (8 atoms, 3,610 k-points): 18 s on 16 vCPUs (AMD EPYC).", "r²SCAN single point with electric field gradients (8 atoms, 1,800 k-points): 34 s on 4 vCPUs (AMD EPYC).", "r²SCAN single point (8 atoms, 726 k-points): 25 s on 4 vCPUs (AMD EPYC).", "Together these used 8.7 vCPU-minutes."]}}